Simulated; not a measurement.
{"formula": "NaLi2PO4", "space_group": "Pnma", "property": "dielectric response", "method": {"name": "r²SCAN perturbation theory, at 0 K", "program": "dft", "known_error": "In our tests against measurements, in r²SCAN, electronic permittivities of main-group and closed-shell compounds were typically 4% too high (65 crystals), and static ones under 20 were 4% off (85, mostly measured at room temperature)."}, "notes": ["The indices and the reflectance, at normal incidence, hold well below the gap and above the vibrations, and the polarisability is by Clausius and Mossotti's relation. A single permittivity is a mean over directions, and the single index and the reflectance follow from the mean electronic permittivity. The principal indices are listed lowest first, and the birefringence is their spread.", "Tensors have x along a and y in the plane of a and b, and a Born tensor is that of the atom at its site's listed position, with a row for each direction of the field. An element's sites are numbered in the structure's order.", "The listed frequencies are harmonic, at Γ and transverse, with each degenerate set given once. Stability away from Γ wasn't calculated.", "The remaining notes are on the crystal's structure and ground state.", "The gap in r²SCAN is typically 20 to 30% too narrow, by our tests."], "structure": {"cell": {"a": 9.944, "b": 6.867, "c": 4.899}, "sites": [["Na", "4c", 0.1122, 0.25, 0.2389], ["Li", "8d", 0.1558, 0.0004, 0.7092], ["P", "4c", 0.4027, 0.25, 0.7023], ["O", "4c", 0.0562, 0.25, 0.7428], ["O", "4c", 0.3804, 0.25, 0.3888], ["O", "8d", 0.1618, 0.5657, 0.3251]], "relaxed_in": "r²SCAN", "starting_structure": "a measured one from the Crystallography Open Database"}, "values": {"static_permittivity": 6.2, "electronic_permittivity": 2.38, "ionic_permittivity": 3.82, "refractive_index": 1.54, "principal_refractive_indices": [1.539, 1.545, 1.546], "birefringence": 0.007, "reflectance_below_the_gap": 0.046, "electronic_polarisability_Å3_per_formula_unit": 6.3, "static_permittivity_tensor": [[7.23, 0, 0], [0, 4.7, 0], [0, 0, 6.69]], "electronic_permittivity_tensor": [[2.39, 0, 0], [0, 2.37, 0], [0, 0, 2.39]], "born_charges_e": [{"site": "Na", "mean": 1.08, "tensor": [[1.08, 0, 0], [0, 1.07, 0], [0.06, 0, 1.09]]}, {"site": "Li", "mean": 1.03, "tensor": [[1.03, -0.04, 0.04], [0.05, 1.03, 0.06], [-0.03, -0.05, 1.03]]}, {"site": "P", "mean": 3.11, "tensor": [[3.09, 0, 0.01], [0, 3.13, 0], [0.01, 0, 3.13]]}, {"site": "O1", "mean": -1.56, "tensor": [[-2.18, 0, 0.16], [0, -1.27, 0], [0.21, 0, -1.22]]}, {"site": "O2", "mean": -1.55, "tensor": [[-1.2, 0, -0.15], [0, -1.28, 0], [-0.16, 0, -2.19]]}, {"site": "O3", "mean": -1.57, "tensor": [[-1.43, 0.34, -0.13], [0.39, -1.85, 0.35], [-0.16, 0.34, -1.44]]}], "infrared_active_frequencies_cm-1": [76, 114, 151, 168, 208, 217, 219, 228, 243, 294, 309, 380, 397, 424, 430, 432, 436, 442, 453, 463, 480, 482, 509, 576, 578, 583, 584, 592, 937, 939, 1005, 1014, 1036, 1046, 1119], "permittivity_that_each_adds": [0.35, 0.3, 0.35, 0.4, 0.23, 0.03, 0.01, 0.04, 0.1, 0.01, 0.16, 0.01, 0.04, 0.21, 0.0, 0.31, 0.23, 0.35, 0.06, 0.03, 0.0, 0.0, 0.0, 0.05, 0.06, 0.01, 0.02, 0.09, 0.0, 0.0, 0.14, 0.06, 0.13, 0.07, 0.0], "other_optical_frequencies_cm-1": [78, 93, 99, 126, 128, 137, 149, 167, 171, 177, 178, 180, 192, 195, 204, 218, 238, 246, 246, 309, 310, 316, 372, 374, 383, 390, 395, 413, 414, 427, 433, 435, 437, 437, 438, 444, 461, 464, 490, 498, 500, 502, 585, 596, 598, 599, 612, 624, 640, 934, 941, 998, 1016, 1019, 1040, 1045, 1078, 1090], "highest_polar_longitudinal_frequency_cm-1": 1135}, "measured": ["Measured: refractive index 1.54 (nalipoite, single crystal, at 589 nm, middle principal value).", "Measured: refractive index 1.541 (nalipoite, single crystal, at 589 nm, greatest principal value)."], "ground_state": {"method": "r²SCAN", "program": "dft", "energy_above_hull_meV_per_atom": 0, "magnetic_order": "none"}, "notes_on_the_results": {"notes": ["Of the 3.82 that the ions add to the mean permittivity, 0.40 comes from the vibration at 168 cm⁻¹ (kinetic energy 50% Na and 39% O), 0.35 from that at 151 cm⁻¹ (57% Na, 29% O and 13% P) and 0.35 from that at 442 cm⁻¹ (86% Li). The lowest vibration that adds 0.1 or more is at 76 cm⁻¹ (45% Na, 34% O and 16% P), and adds 0.35. The polar vibrations' mean frequency, weighted by what each adds and taken over inverse squares, is 171 cm⁻¹.", "The lowest optical vibration's kinetic energy is 45% Na, 34% O and 16% P, and the highest one's 56% O and 44% P.", "The structure's symmetry forbids piezoelectricity."]}, "run_times": {"this_property": ["r²SCAN DFPT Γ-point phonons, permittivity and Born charges with their ground state (32 atoms, 36 k-points, further k-points of its own for the field's response): 73 s on 16 vCPUs (Intel Xeon)."]}}